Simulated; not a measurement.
{"formula": "V3W3Cr2", "space_group": "Immm", "property": "barrier to an atom's migration", "of": {"atom": "V", "mechanism": "interstitial", "path": "the easiest"}, "method": {"name": "a search for hops in the learned potential PET-OMat, which gave no path to be calculated in r²SCAN", "program": "UPET 0.3.1 and ASE 3.30", "known_error": "For self-interstitials in our tests, plain r²SCAN was within 0.06 eV of the measured barrier in four pure metals, and 0.8 eV above it in platinum."}, "notes": ["The search ran in the learned potential PET-OMat, in a supercell of 64 atoms that repeats every 8.6 Å, with the crystal's lattice held. The interstitial and its saddles were then relaxed again in a cell of 256 atoms (15.4 Å), whose energies are given.", "Within one search, any second potential only recalculates the energies, with no atom moved, and its figures aren't given here.", "The values leave out spin–orbit coupling.", "The remaining notes are on the crystal's structure and ground state.", "r²SCAN puts the magnetic metals Cr, Fe and Co too low in energy beside many of their compounds, so one that has been made can seem unstable, most of all where that element is among its competing phases."], "caution": "The crystal's structure or ground state is in some doubt; see the notes after the results.", "values": {"barrier_eV": null}, "structure": {"cell": {"a": 4.242, "b": 4.297, "c": 12.145}, "sites": [["V", "2a", 0, 0, 0], ["V", "4j", 0.5, 0, 0.3718], ["W", "2c", 0.5, 0.5, 0], ["W", "4j", 0.5, 0, 0.1299], ["Cr", "4i", 0, 0, 0.2491]], "relaxed_in": "r²SCAN", "starting_structure": "a calculated one from the Alexandria database"}, "ground_state": {"method": "r²SCAN", "program": "dft", "energy_above_hull_meV_per_atom": 65, "magnetic_order": "antiferromagnetic", "kind_of_order_is_decided_in_this_method": false}, "notes_on_the_results": {"notes": ["No barrier is given, since in the learned potential PET-OMat the extra V takes a site of Cr and pushes that atom out, which would then move on in its place.", "The interstitial can rest in several forms. The lowest turned up only along one of the paths, and is a pair of V atoms 3.09 Å apart that share one V2 site (1 atom of Cr has moved 2.3 Å). Form A, which is 0.01 eV higher, is a pair of V atoms 3.81 Å apart that share one V2 site (1 atom of Cr has moved 1.8 Å). Form B, which is 0.30 eV higher, is a pair of V atoms 2.05 Å apart that share one V1 site. Form C, which is 0.35 eV higher, is a pair of V atoms 2.03 Å apart that share one V2 site.", "Energies are counted from the interstitial's lowest form. The interstitial's lowest hops are one from form C to form C, in which the interstitial only turns in place, 2 atoms moving by 0.94 and 0.94 Å, with its saddle at 0.39 eV; one from form B to form C, in which 2 atoms move together, by 1.01 and 0.84 Å, at 0.42 eV; one from form B to form B, in which the interstitial only turns in place, 2 atoms moving by 0.94 and 0.94 Å, at 0.57 eV; one from form A to form C, in which 3 atoms move together, by 2.30, 0.98 and 0.84 Å, at 0.71 eV; one from form A to form C, in which 3 atoms move together, by 1.72, 1.19 and 0.98 Å, at 0.71 eV. Of 40 candidate hops, 23 were followed to a saddle, and 11 of those proved to be several hops in a row. The search dropped 12 of the 40 beforehand, for lying over about 5 eV halfway or for sliding to another resting place.", "As the potential relaxes them, without DFT, the hops that it followed to a saddle cross the crystal along b at 0.42 eV, which fails a check and may be far off. That figure doesn't count as a value. Every barrier, place, length and energy here, but the perfect crystal's, comes from structures that the learned potential relaxed and DFT didn't.", "The remaining notes are on the crystal's structure and ground state.", "The magnetic order is undecided, since the lowest states are too close to rank with confidence. DFT often gives a metal weak moments that the real one lacks, so this one's may not be real."]}, "run_times": {"this_property": ["The learned potential PET-OMat, relaxations and nudged elastic bands for an interstitial's hops, then single points of the smaller cell in MACE-MPA-0 (65 atoms, at least 23 paths, minima and saddles relaxed again with 257 atoms): 1.7 h on 16 vCPUs (AMD EPYC)."]}}